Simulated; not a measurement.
{"formula": "Pd2HfAl", "space_group": "Fm-3m", "property": "relaxed structure and ground state", "method": {"name": "HSEsol", "program": "dft", "in_general": "The crystal is relaxed with density functional theory in a plane-wave PAW code, using HSEsol, a hybrid of PBEsol with a quarter of exact exchange at short range, with spin. DFT starts from a learned potential's guess (PET-MAD or PET-OMat) where that lies near the starting structure, and from the starting structure too where the guess goes far. A few collinear magnetic orders are tried wherever a moment survives, and the relaxation keeps the starting symmetry unless such an order lowers it. All this is at 0 K, for perfectly ordered crystals, without zero-point energy, spin–orbit coupling, a Hubbard U or long-range dispersion forces. Here r²SCAN relaxes each crystal first and searches its magnetic orders. HSEsol then relaxes it again on a coarser k-mesh, and its energy is corrected to the usual mesh by the change that r²SCAN shows between the two. In HSE06, where we tested it, that leaves an error of about 2 meV per atom in an insulator, and up to 20 in a metal. Where both functionals give a crystal no moments and a gap of over 0.15 eV, and r²SCAN shows that the coarser mesh displaces its structure, that is corrected in the same way.", "caveats": ["HSEsol keeps HSE06's screening length, which HSE06's authors chose partly by its agreement with 13 solids' measured band gaps."]}, "notes": ["HSEsol began from r²SCAN's result, and ran on a coarser k-mesh. Its energy is corrected to the usual mesh by the change that r²SCAN shows between the two, which in a metal leaves it uncertain by 5 to 20 meV per atom."], "values": {"volume_Å3_per_atom": 15.95, "density_g_per_cm3": 10.89, "formation_energy_eV_per_atom": -0.956, "band_gap_eV": 0.0, "magnetic_order": "none"}, "structure": {"cell": {"a": 6.343}, "sites": [["Pd", "8c", 0.25, 0.25, 0.25], ["Hf", "4a", 0, 0, 0], ["Al", "4b", 0.5, 0.5, 0.5]], "relaxed_in": "HSEsol", "starting_structure": "a calculated one from the Materials Project", "before_relaxation": {"space_group": "Fm-3m", "cell": {"a": 6.379}, "sites": [["Pd", "8c", 0.25, 0.25, 0.25], ["Hf", "4a", 0, 0, 0], ["Al", "4b", 0.5, 0.5, 0.5]]}}, "notes_on_the_results": {"notes": ["Relaxed Pd₂HfAl: space group Fm-3m, 4 atoms in the primitive cell, 15.95 Å³ per atom, 10.89 g/cm³", "Neighbours: Pd has 4 Al at 2.75 Å, 4 Hf at 2.75 Å and 6 Pd at 3.17 Å. Hf has 8 Pd at 2.75 Å and 6 Al at 3.17 Å. Al has 8 Pd at 2.75 Å and 6 Hf at 3.17 Å.", "Formation energy: −0.956 eV per atom, from fcc Pd (space group Fm-3m, ferromagnetic in the lowest state that our search found in HSEsol, unlike the real metal), hcp Hf (space group P6_3/mmc) and fcc Al (space group Fm-3m).", "Magnetism: no moments. No lower state with moments came from a search in r²SCAN, or from a start with high spins in HSEsol.", "r²SCAN had relaxed the crystal to 16.28 Å³ per atom.", "Band gap (HSEsol): none, so it is a metal."]}, "run_times": {"this_calculation": ["r²SCAN single point, 9 runs: from 3 s (4 atoms, 5×5×5 k-mesh, spin-polarised) to 9 s (8 atoms, 256 k-points, spin-polarised, light settings) on 4 vCPUs, summing to 51 s.", "r²SCAN relaxation, 2 runs (4 atoms, 4 steps): 6 s (8×8×8 k-mesh) and 9 s (15×15×15 k-mesh) on 4 vCPUs (AMD EPYC).", "HSEsol single point, 3 runs (4 atoms, 7×7×7 k-mesh): from 42 s to 63 s (both of those: spin-polarised) on 16 vCPUs, summing to 2.5 min.", "HSEsol relaxation (4 atoms, 7×7×7 k-mesh, 5 steps): 82 s on 16 vCPUs (AMD EPYC).", "Together these used 66 vCPU-minutes."]}}